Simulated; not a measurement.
{"formula": "Ra2MnMoO6", "space_group": "Fm-3m", "property": "refractive index and optical absorption", "method": {"name": "r²SCAN+U by independent particles, moved to HSE06's gap, without excitons, local fields, phonons or spin–orbit coupling", "program": "dft", "known_error": "We have no test on magnets, and in our tests on 54 other crystals with direct gaps over 1.2 eV, it missed the refractive index measured below the gap by 3% on average."}, "notes": ["In a magnet one shift for all transitions is crude, and those within an ion's own shell, which colour many such crystals, are missing.", "The onsets share the error of HSE06's gap. In our tests on 44 magnetic insulators of 3d metals, HSE06 missed the measured gap, mostly an edge of absorption, by 0.7 eV on average, and was usually too wide.", "The remaining notes are on the crystal's structure and ground state.", "Nearly all the compounds of Ra from which the hull is built are copies of like elements' compounds, so a missing competing phase is likelier than usual.", "In our tests on oxides of divalent Mn or Ni, the gap in r²SCAN with a U was mostly too narrow, by up to 1.8 eV.", "r²SCAN+U can choose the wrong magnetic order, or give one to a crystal that really has none."], "caution": "Some of these results are doubtful; see the notes after them.", "values": {"refractive_index_at_long_wavelengths": 2.25, "electronic_permittivity": 5.08, "refractive_index_at_589_nm": 2.36, "abbe_number": null, "onset_of_direct_absorption_at_1_per_μm_eV": 2.96, "onset_above_band_gap_eV": 0.25, "onset_of_direct_absorption_at_10_per_μm_eV": 4.02, "direct_absorption_at_589_nm_per_μm": 0, "efficiency_of_an_ideal_solar_cell_0.5_μm_thick_by_direct_absorption_percent": 4.5}, "structure": {"cell": {"a": 8.315}, "sites": [["Ra", "8c", 0.25, 0.25, 0.25], ["Mn", "4a", 0, 0, 0], ["Mo", "4b", 0.5, 0.5, 0.5], ["O", "24e", 0.2674, 0, 0]], "relaxed_in": "r²SCAN+U (U = 1.7 eV on Mn and 2.7 eV on Mo)", "starting_structure": "a guess, made by putting other elements into another crystal's structure, with its cell estimated from like compounds, by learned potentials and a fit to DFT's volumes"}, "ground_state": {"method": "r²SCAN+U", "program": "dft", "energy_above_hull_meV_per_atom": 0, "magnetic_order": "antiferromagnetic"}, "notes_on_the_results": {"notes": ["Every transition is moved up by 0.84 eV, which makes the least direct gap 2.71 eV, as in HSE06. That is also its band gap.", "The transition across r²SCAN+U's least direct gap is forbidden or nearly so: its Kane energy 2|p|²/m is under 0.01 eV. The first transition at that point whose mean Kane energy is 1 eV or more lies 1.64 eV higher.", "The polarisations' onsets lie close together: their spread, from where one reaches 1 per μm to where all do, is 0.05 eV.", "Up to 10 eV, the mean ε₂, smoothed by 0.1 eV, has peaks of 0.83 at 3.3 eV and 11 at 5.0 eV.", "The index rises by 0.0957 from 656 to 486 nm, for an Abbe number of 14.2, which doesn't count, since the crystal absorbs at or near those wavelengths.", "Sunlight (AM1.5G) offers 3.9 mA/cm² above the band gap of 2.71 eV, of which a film 500 nm thick on a mirror, with no reflection at its front, absorbs 2.0. With only the radiative loss of a perfect absorber with that gap, a film's efficiency would be 4.5%.", "The order of its spins splits polarisations that the given structure makes alike, so the spread of the onsets is unsure, and the birefringence may owe something to that order."]}, "run_times": {"this_property": ["HSE06 single point with band energies (20 atoms, 25 k-points, bands at 3 k-points, spin-polarised): 43 s on 32 vCPUs (Intel Xeon).", "r²SCAN+U single point with independent-particle optics, 2 runs (20 atoms, 256 k-points, spin-polarised): 38 s (1 k-point for the optics, 69 empty bands) and 30 min (102 empty bands, k·p interpolation between the k-points) on 16 vCPUs (Intel Xeon).", "Together these used 8.5 vCPU-hours."]}}